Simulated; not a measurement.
{"formula": "TlPbI3", "space_group": "Cmcm", "property": "formation and cohesive energy", "units": {"formation energy": "eV per atom", "cohesive energy": "eV per atom"}, "notes": ["The measured volume is a single paper's, mostly at room temperature, and other papers' can differ from it by 1 or 2%.", "These energies are for 0 K, without zero-point motion, and without spin–orbit coupling unless their method names it.", "The starting structure is a measured one from the Crystallography Open Database, with 10 atoms in the primitive cell.", "A method without structure_from relaxed the crystal itself. Its time sums all of its runs on this crystal, with any search of magnetic orders. A method with structure_from starts from that ground state, whose runs its time leaves out, and so does one with relaxed_again_from, which then relaxes the crystal by its own method. Runs on elements and free atoms, which many crystals share, are mostly left out too. Machines differ, so like runs' times can differ severalfold. K-points are counted before symmetry."], "calculated": {"the local density approximation": [{"method": "LDA", "program": "our DFT code", "notes": ["Its PAW files were made for PBE, and in tests two programs' LDA formation energies typically differed by 0.01 eV per atom, and by 0.02 in oxides."], "values": {"formation energy": -0.572}, "volume_above_measured_percent": -7.8, "vCPU_hours": 0.11, "longest_run": "Our DFT code, LDA relaxation (10 atoms, 24 k-points, 6 steps): 34 s on 4 vCPUs (AMD EPYC)"}], "GGAs": [{"method": "AM05", "program": "VASP 6.6.1", "values": {"formation energy": -0.602}, "volume_above_measured_percent": 1.6}, {"method": "BLYP", "program": "our DFT code", "values": {"formation energy": -0.732}, "volume_above_measured_percent": 18.5, "vCPU_hours": 0.16, "longest_run": "Our DFT code, BLYP single point with band energies (10 atoms, 24 k-points, bands at 48 k-points): 37 s on 4 vCPUs (AMD EPYC)"}, {"method": "PBE", "program": "VASP 6.6.1", "values": {"formation energy": -0.662}, "volume_above_measured_percent": 6.8}, {"method": "PBE", "program": "our DFT code", "values": {"formation energy": -0.665}, "volume_above_measured_percent": 6.8, "vCPU_hours": 0.12, "longest_run": "Our DFT code, PBE relaxation (10 atoms, 24 k-points, 6 steps): 43 s on 4 vCPUs (AMD EPYC)"}, {"method": "PBEsol", "program": "our DFT code", "values": {"formation energy": -0.601}, "volume_above_measured_percent": -2.9, "vCPU_hours": 0.11, "longest_run": "Our DFT code, PBEsol relaxation (10 atoms, 24 k-points, 7 steps): 43 s on 4 vCPUs (AMD EPYC)"}, {"method": "PBEsol", "program": "VASP 6.6.1", "values": {"formation energy": -0.598}, "volume_above_measured_percent": -2.9}, {"method": "revPBE", "program": "our DFT code", "values": {"formation energy": -0.677}, "volume_above_measured_percent": 15.9, "vCPU_hours": 0.13, "longest_run": "Our DFT code, revPBE relaxation (10 atoms, 24 k-points, 7 steps): 46 s on 4 vCPUs (AMD EPYC)"}, {"method": "RPBE", "program": "our DFT code", "values": {"formation energy": -0.695}, "volume_above_measured_percent": 20.4, "vCPU_hours": 0.19, "longest_run": "Our DFT code, RPBE relaxation (10 atoms, 24 k-points, 8 steps): 55 s on 4 vCPUs (AMD EPYC)"}], "GGAs with dispersion forces": [{"method": "BEEF-vdW", "program": "VASP 6.6.1", "values": {"formation energy": -0.71}, "volume_above_measured_percent": 11.8}, {"method": "optB86b-vdW", "program": "VASP 6.6.1", "values": {"formation energy": -0.637}, "volume_above_measured_percent": 0.0}, {"method": "optB88-vdW", "program": "VASP 6.6.1", "values": {"formation energy": -0.67}, "volume_above_measured_percent": 2.1}, {"method": "PBE+D3", "program": "our DFT code", "caution": "Some of these results are doubtful; see the notes after them.", "values": {"formation energy": -0.637}, "volume_above_measured_percent": 3.6, "vCPU_hours": 0.16, "longest_run": "Our DFT code, PBE+D3 relaxation (10 atoms, 24 k-points, 7 steps): 42 s on 4 vCPUs (AMD EPYC)", "notes_on_the_results": {"notes": ["D3's coefficients change steeply with this crystal's size, which may have given it a false cell, energy, modulus or magnetic order."]}}, {"method": "rev-vdW-DF2", "program": "VASP 6.6.1", "values": {"formation energy": -0.642}, "volume_above_measured_percent": 0.7}, {"method": "revPBE+D3", "program": "our DFT code", "caution": "Some of these results are doubtful; see the notes after them.", "values": {"formation energy": -0.652}, "volume_above_measured_percent": 3.7, "vCPU_hours": 0.12, "longest_run": "Our DFT code, revPBE+D3 single point with band energies (10 atoms, 24 k-points, bands at 49 k-points): 37 s on 4 vCPUs (AMD EPYC)", "notes_on_the_results": {"notes": ["D3's coefficients change steeply with this crystal's size, which may have given it a false cell, energy, modulus or magnetic order."]}}, {"method": "rVV10", "program": "VASP 6.6.1", "values": {"formation energy": -0.646}, "volume_above_measured_percent": 2.8}, {"method": "vdW-DF-cx", "program": "VASP 6.6.1", "values": {"formation energy": -0.612}, "volume_above_measured_percent": -2.1}, {"method": "vdW-DF2", "program": "VASP 6.6.1", "values": {"formation energy": -0.75}, "volume_above_measured_percent": 13.9}, {"method": "vdW-DF3-opt2", "program": "VASP 6.6.1", "values": {"formation energy": -0.632}, "volume_above_measured_percent": -0.5}], "meta-GGAs": [{"method": "LAK", "program": "VASP 6.6.1", "values": {"formation energy": -0.81}, "volume_above_measured_percent": 10.0}, {"method": "MS2", "program": "VASP 6.6.1", "values": {"formation energy": -0.592}, "volume_above_measured_percent": 0.8}, {"method": "OFR2", "program": "VASP 6.6.1", "notes": ["In our tests this functional took one or more elements, which it isn't run on, to energies that seem too low by over 0.1 eV per atom. A compound could do the same."], "values": {"formation energy": -0.685}, "volume_above_measured_percent": -1.9}, {"method": "revTPSS", "program": "VASP 6.6.1", "notes": ["In our tests this functional took one or more elements, which it isn't run on, to energies that seem too low by over 0.1 eV per atom. A compound could do the same."], "values": {"formation energy": -0.632}, "volume_above_measured_percent": 2.2}, {"method": "r²SCAN", "program": "our DFT code", "values": {"formation energy": -0.768, "cohesive energy": 2.5}, "volume_above_measured_percent": 3.5, "vCPU_hours": 0.13, "longest_run": "Our DFT code, r²SCAN relaxation (10 atoms, 24 k-points, 5 steps): 39 s on 4 vCPUs (AMD EPYC)"}, {"method": "r²SCAN", "program": "VASP 6.6.1", "values": {"formation energy": -0.767, "cohesive energy": 2.49}, "volume_above_measured_percent": 3.5}, {"method": "r²SCAN", "program": "ABINIT 10.8.3", "values": {"formation energy": -0.777}, "volume_above_measured_percent": 3.6}, {"method": "r²SCAN+D3", "program": "our DFT code", "values": {"formation energy": -0.75}, "volume_above_measured_percent": 0.8, "vCPU_hours": 0.15, "longest_run": "Our DFT code, r²SCAN+D3 single point with band energies (10 atoms, 24 k-points, bands at 49 k-points): 41 s on 4 vCPUs (AMD EPYC)"}, {"method": "r²SCAN+D4", "program": "our DFT code", "values": {"formation energy": -0.763}, "volume_above_measured_percent": 2.4, "vCPU_hours": 0.14, "longest_run": "Our DFT code, r²SCAN+D4 relaxation (10 atoms, 24 k-points, 6 steps): 48 s on 4 vCPUs (AMD EPYC)"}, {"method": "r²SCAN+rVV10", "program": "our DFT code", "values": {"formation energy": -0.735, "cohesive energy": 2.7}, "volume_above_measured_percent": -0.5, "vCPU_hours": 0.21, "longest_run": "Our DFT code, r²SCAN+rVV10 single point with band energies (10 atoms, 24 k-points, bands at 49 k-points): 21 s on 16 vCPUs (AMD EPYC)"}, {"method": "r²SCAN-L", "program": "VASP 6.6.1", "notes": ["In our tests this functional took one or more elements, which it isn't run on, to energies that seem too low by over 0.1 eV per atom. A compound could do the same."], "values": {"formation energy": -0.763}, "volume_above_measured_percent": 4.2}, {"method": "SCAN", "program": "VASP 6.6.1", "values": {"formation energy": -0.67}, "volume_above_measured_percent": 1.8}, {"method": "r²SCAN+rVV10, corrected for spin–orbit coupling", "program": "our DFT code", "structure_from": "r²SCAN+rVV10", "spin_orbit_shift_from": {"formation energy": "r²SCAN+rVV10+SOC in our DFT code"}, "values": {"formation energy": -0.647}, "vCPU_hours": 0.13, "longest_run": "Our DFT code, r²SCAN+rVV10+SOC single point with band energies (10 atoms, 20 k-points, with a search for the band edges over many further k-points): 15 s on 16 vCPUs (AMD EPYC)"}, {"method": "r²SCAN, corrected for spin–orbit coupling", "program": "our DFT code", "structure_from": "r²SCAN", "spin_orbit_shift_from": {"formation energy": "r²SCAN+SOC in our DFT code"}, "values": {"formation energy": -0.678}, "vCPU_hours": 0.11, "longest_run": "Our DFT code, r²SCAN+SOC single point with band energies (10 atoms, 20 k-points, bands at 10 k-points): 13 s on 16 vCPUs (Intel Xeon)"}], "hybrid functionals": [{"method": "B3LYP", "program": "our DFT code", "values": {"formation energy": -0.812}, "volume_above_measured_percent": 14.6, "vCPU_hours": 0.64, "longest_run": "Our DFT code, B3LYP single point with band energies (10 atoms, 24 k-points, bands at 2 k-points): 56 s on 16 vCPUs (AMD EPYC)"}, {"method": "HSE06", "program": "our DFT code", "values": {"formation energy": -0.736}, "volume_above_measured_percent": 5.4, "vCPU_hours": 0.61, "longest_run": "Our DFT code, r²SCAN single point with band energies (10 atoms, 24 k-points, bands at 49 k-points): 49 s on 4 vCPUs (AMD EPYC)"}, {"method": "HSE06", "program": "VASP 6.6.1", "values": {"formation energy": -0.743}, "volume_above_measured_percent": 5.4}, {"method": "HSE06+D3", "program": "our DFT code", "values": {"formation energy": -0.683}, "volume_above_measured_percent": -3.5, "vCPU_hours": 0.38, "longest_run": "Our DFT code, r²SCAN+rVV10 single point (10 atoms, 96 k-points): 31 s on 4 vCPUs (AMD EPYC)"}, {"method": "HSEsol", "program": "our DFT code", "values": {"formation energy": -0.69}, "volume_above_measured_percent": -1.6, "vCPU_hours": 1.5, "longest_run": "Our DFT code, HSEsol relaxation (10 atoms, 12 k-points, 6 steps): 3.3 min on 16 vCPUs (AMD EPYC)"}, {"method": "PBE0", "program": "our DFT code", "values": {"formation energy": -0.753}, "volume_above_measured_percent": 5.0, "vCPU_hours": 0.55, "longest_run": "Our DFT code, r²SCAN single point with band energies (10 atoms, 24 k-points, bands at 49 k-points): 49 s on 4 vCPUs (AMD EPYC)"}, {"method": "r²SCAN0", "program": "our DFT code", "values": {"formation energy": -0.822}, "volume_above_measured_percent": 3.3, "vCPU_hours": 0.53, "longest_run": "Our DFT code, r²SCAN single point with band energies (10 atoms, 24 k-points, bands at 49 k-points): 49 s on 4 vCPUs (AMD EPYC)"}, {"method": "r²SCANh", "program": "our DFT code", "values": {"formation energy": -0.792}, "volume_above_measured_percent": 3.5, "vCPU_hours": 0.54, "longest_run": "Our DFT code, r²SCAN single point with band energies (10 atoms, 24 k-points, bands at 49 k-points): 48 s on 4 vCPUs (AMD EPYC)"}, {"method": "HSE06, corrected for spin–orbit coupling", "program": "our DFT code", "structure_from": "HSE06", "spin_orbit_shift_from": {"formation energy": "r²SCAN+SOC in our DFT code"}, "values": {"formation energy": -0.646}, "vCPU_hours": 0.93, "longest_run": "Our DFT code, HSE06+SOC single point with band energies (10 atoms, 12 k-points, bands at 1 k-point): 91 s on 32 vCPUs (AMD EPYC)"}]}}